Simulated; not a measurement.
{"property": "hyperfine couplings of a paramagnetic defect, as ESR and ENDOR would see them", "host": "bixbyite Y₂O₃", "formula": "Y2O3", "defect": "Si on a site of Y next to an interstitial H", "symbol": "Si_Y–H_i", "charge": 1, "spin_S": "1/2", "lies_on": "site 2 of Y's 2 kinds (6 O at a mean 2.28 Å in the crystal)", "method": "Every coupling is calculated by DFT, and not measured, in the plane-wave PAW program VASP 6.6.1 (a patched build), with the tensors as in Szász, Hornos, Marsman and Gali (Phys. Rev. B 88, 075202). Each is under its method's name: the screened hybrid HSE06; DD-PBE0, an unscreened hybrid with a share of 1/ε∞ = 0.267 of exact exchange (with ε∞ from r²SCAN in our DFT code); the meta-GGA r²SCAN; or the GGA PBEsol. With less exact exchange a trapped carrier tends to spread further. The cell has 160 sites, on r²SCAN's lattice from our DFT code, with the Γ point alone, a cutoff of 400 eV and the PAW files H, O, Si_GW and Y_sv. The starting structure and the spin came from an earlier search over sites, shapes and spins, in r²SCAN and HSE06 in our DFT code. HSE06 relaxed it at that spin, aiming at forces under 0.05 eV/Å. Each method was then made self-consistent at that one structure and spin, from HSE06's orbitals. The contact term includes VASP's perturbative term for the core's polarisation at O, which VASP finds with a GGA's potential in every method. It leaves out the frozen core's polarisation at Si and Y. The calculation is scalar-relativistic, with no spin–orbit coupling, and so has no g shift and no orbital term. It has no vibrations either. Nuclear spins, moments and abundances are from EasySpin's table, after Stone (IAEA INDC(NDS)-0658 and 0650).", "lab_check": "For nuclei other than transition-metal guests' own, the method passed its check against 73 measured couplings of 45 centres: HSE06's median error in a coupling's size was 7%, with 65 within 30%. DD-PBE0's was 7%, r²SCAN's 10% and PBEsol's 19%. HSE06's median error in 16 measured quadrupole couplings' sizes was 8%, and 58 of 71 centres had the point group of their source's model. Signs weren't checked, and many of the measured values were read from abstracts or from others' tables. Another 8 measured centres have no finished calculation.", "known_error": "In tests in HSE06 on a few centres, the largest coupling of the atom with the most spin changed by up to 7% in a cell twice as large (5 centres, in SiC, AlN, Si₃N₄ and HfO₂), by up to 3% with a higher cutoff and finer grids (9 centres), and by under 1% when relaxed further (10). In the first two of those tests, weaker couplings changed by up to 11% and 6%. All of those were at the Γ point. For five more centres in smaller cells of InGaZnO₄, In₂O₃ and ZnO, three of them at a mean-value point, the higher cutoff and finer grids changed none by over 4%. In narrower gaps the spin reaches further, and the errors are larger: for Se⁺ in Si, in PBEsol, 512 sites on a mesh changed the nearest Si's coupling by about 20%, and a weaker one by over a factor of two. Each PAW file was tested on a few small radicals or free ions, against all-electron X2C in PySCF in the same functional, with the coupling's operator by our own code. Each isotope below has VASP's error in a for the worst test with s-like spin, and for the worst with pure p or d spin, whose a comes from polarisation alone, where there was such a test. Those errors are percentages of the all-electron HSE06 value, and a positive one lies on the side away from zero. With p or d spin, much of r²SCAN's and PBEsol's difference from HSE06 in a is this error in the core's treatment, so b and the atoms' spins compare the functionals more fairly. The field gradients weren't tested in that way. Quadrupole couplings of B, Zn, Ga, Ge and In may be somewhat off. Searching 61 defects again, with three times the random moves, found a lower state at 7 of their 183 stable charges (4%).", "definitions": "Couplings are for H = S·A·I, with the state's whole spin S, and include the sign of the isotope's magnetic moment. The isotropic part a is the contact term. The axial part b is half of the dipolar principal value of largest size, so an axial tensor has a + 2b along its axis and a − b across it. At g = 2, 28.0 MHz splits a line by 1 mT. Vzz is the electric field gradient's principal value of largest size, and η is |Vxx − Vyy|/|Vzz|. In the methods other than HSE06, b and Vzz are from the principal values whose axes lie nearest to HSE06's. An atom's spin is the net spin, in electrons, of all the space that is nearer to it than to any other atom, so a vacancy's is shared among its neighbours. The parts by angular momentum are those within its PAW sphere, which misses much of a diffuse orbital and can take in some of a neighbour's. Places are in Å from the defect's middle. They and the axes are in the Cartesian frame of the primitive cell below. A small v is a vacancy.", "notes": ["In the search this charge was never the lowest, at any Fermi level in the gap, so it would be seen only out of equilibrium, as after light or irradiation."], "structure_in_HSE06": {"in_words": "One Si lies 0.64 Å from a 6-fold site of Y, with 3 O at 1.66 to 1.67 Å and 1 H at 2.10 Å. One H lies between the sites, with 1 O at 1.00 Å. Those two atoms are 2.10 Å apart.", "atoms_as_element_x_y_z_spin": ["Si 0.48 0.58 0.73 0.37", "H -0.48 -0.58 -0.73 0.25", "O -0.97 -1.15 -1.40 0.09", "O -0.40 1.55 1.75 0.05", "O 1.48 -0.46 1.57 0.07", "O 1.45 1.36 -0.39 0.08", "Y -2.42 0.40 -2.24 0.00", "Y -2.36 -2.35 0.10 0.00", "O -1.45 1.95 -1.01 0.02", "O -1.40 -1.34 1.81 0.03", "Y 0.34 -2.77 -2.28 0.00"]}, "spin_on_all_atoms_by_element": {"HSE06": {"H": 0.25, "O": 0.36, "Si": 0.37, "Y": 0.02}, "DD-PBE0": {"H": 0.25, "O": 0.36, "Si": 0.38, "Y": 0.02}, "r²SCAN": {"H": 0.24, "O": 0.36, "Si": 0.37, "Y": 0.02}, "PBEsol": {"H": 0.24, "O": 0.38, "Si": 0.35, "Y": 0.04}}, "isotopes": {"²⁹Si": {"I": "1/2", "γ/2π_MHz/T": -8.465, "natural_abundance_percent": 4.6832, "tests_on_radicals": {"with s-like spin": {"all_electron_a_in_HSE06_MHz": -416, "VASP's_error_percent": {"HSE06": 1, "r²SCAN": -5, "PBEsol": 2}}, "with pure p spin": {"all_electron_a_in_HSE06_MHz": -145, "VASP's_error_percent": {"HSE06": 3, "r²SCAN": -15, "PBEsol": 8}}, "VASP's_error_in_b_in_HSE06_percent": -1}}, "¹H": {"I": "1/2", "γ/2π_MHz/T": 42.577, "natural_abundance_percent": 99.9885, "tests_on_radicals": {"with s-like spin": {"all_electron_a_in_HSE06_MHz": 1440, "VASP's_error_percent": {"HSE06": 0, "r²SCAN": 1, "PBEsol": 0}}}}, "¹⁷O": {"I": "5/2", "γ/2π_MHz/T": -5.774, "Q_barn": -0.0256, "natural_abundance_percent": 0.038, "tests_on_radicals": {"with s-like spin": {"all_electron_a_in_HSE06_MHz": -275, "VASP's_error_percent": {"HSE06": 3, "r²SCAN": 15, "PBEsol": 6}}, "with pure p spin": {"all_electron_a_in_HSE06_MHz": -58.8, "VASP's_error_percent": {"HSE06": 5, "r²SCAN": 69, "PBEsol": 19}}, "VASP's_error_in_b_in_HSE06_percent": 2}}, "⁸⁹Y": {"I": "1/2", "γ/2π_MHz/T": -2.095, "natural_abundance_percent": 100.0, "tests_on_radicals": {"with pure d spin": "none", "with s-like spin": {"all_electron_a_in_HSE06_MHz": -782, "VASP's_error_percent": {"HSE06": 3, "r²SCAN": 4, "PBEsol": 3}}, "VASP's_error_in_b_in_HSE06_percent": 8}}}, "about_the_shells": "No symmetry was imposed on the runs. The approximate point group has those of the crystal's operations that keep the nearby atoms within 0.07 Å (0.2 Å in a flexible network, if its bonds match), and the main spins and their couplings within 15%, in HSE06 or on a mesh if one was run. Spins and tensors are averaged over it, since the supercell and its k-point often have less symmetry than the defect. Where they split like nuclei by more than that, the group found is too low. A shell is the nuclei of one element that lie about as far from the defect's middle and whose principal values match within about 5% of the largest, by symmetry or by chance. Its values are their mean, and its place, neighbours and axis are those of one of them. Only the defect's own atoms, those with the most spin and the most strongly coupled are given, and none that lies nearly as close to the defect's image in the next cell. The values are for one frozen structure, whose spin can be gathered on fewer atoms than ESR finds. A real centre that hops or tunnels between like distortions shows their average, and one on another of the host's sites may differ.", "approximate_point_group": "C1", "shells": [{"nucleus": "²⁹Si", "count": 1, "role": "the defect's own and the one with the most spin in HSE06", "place_Å": "0.48 0.58 0.73", "neighbours": "3 O at 1.66 to 1.67 Å", "spin_on_each_atom": {"HSE06": 0.374, "DD-PBE0": 0.376, "r²SCAN": 0.37, "PBEsol": 0.347}, "spin_in_its_sphere_in_HSE06": {"s": 0.094, "p": 0.134, "d": 0.025}, "isotropic_a_MHz": {"HSE06": -864, "DD-PBE0": -868, "r²SCAN": -868, "PBEsol": -818}, "axial_b_MHz": {"HSE06": -49.0, "DD-PBE0": -49.3, "r²SCAN": -48.1, "PBEsol": -43.0}, "principal_values_in_HSE06_MHz": [-962, -815, -814], "axis_of_b_in_HSE06": "0.63 0.55 0.55"}, {"nucleus": "¹H", "count": 1, "role": "the defect's own", "place_Å": "-0.48 -0.58 -0.73", "from_the_nearest_atom_with_the_most_spin_Å": 2.1, "neighbours": "1 O at 1.00 Å and 2 Y at 2.64 to 2.71 Å", "spin_on_each_atom": {"HSE06": 0.246, "DD-PBE0": 0.246, "r²SCAN": 0.244, "PBEsol": 0.237}, "spin_in_its_sphere_in_HSE06": {"s": -0.003, "p": 0.02}, "isotropic_a_MHz": {"HSE06": -21.8, "DD-PBE0": -23.3, "r²SCAN": -13.4, "PBEsol": 1.45}, "axial_b_MHz": {"HSE06": 34.0, "DD-PBE0": 34.2, "r²SCAN": 34.9, "PBEsol": 30.2}, "principal_values_in_HSE06_MHz": [-56.3, -55.3, 46.2], "axis_of_b_in_HSE06": "0.44 0.55 0.71"}, {"nucleus": "¹⁷O", "count": 1, "place_Å": "-0.97 -1.15 -1.40", "from_the_nearest_atom_with_the_most_spin_Å": 3.1, "neighbours": "1 H at 1.00 Å and 3 Y at 2.26 to 2.37 Å", "spin_on_each_atom": {"HSE06": 0.088, "DD-PBE0": 0.089, "r²SCAN": 0.091, "PBEsol": 0.082}, "spin_in_its_sphere_in_HSE06": {"s": 0.008, "p": 0.073}, "isotropic_a_MHz": {"HSE06": -66.0, "DD-PBE0": -65.9, "r²SCAN": -71.0, "PBEsol": -65.7}, "core's_part_of_a_in_HSE06_MHz": 11.9, "axial_b_MHz": {"HSE06": -15.4, "DD-PBE0": -15.6, "r²SCAN": -15.8, "PBEsol": -14.0}, "principal_values_in_HSE06_MHz": [-96.8, -50.7, -50.4], "axis_of_b_in_HSE06": "0.49 0.54 0.69", "quadrupole_coupling_eQVzz/h_MHz": {"HSE06": -6.72, "DD-PBE0": -6.75, "r²SCAN": -6.78, "PBEsol": -6.21}, "η_in_HSE06": 0.02}, {"nucleus": "¹⁷O", "count": 1, "place_Å": "1.45 1.36 -0.39", "from_the_nearest_atom_with_the_most_spin_Å": 1.67, "neighbours": "1 Si at 1.67 Å and 3 Y at 2.34 to 2.63 Å", "spin_on_each_atom": {"HSE06": 0.076, "DD-PBE0": 0.076, "r²SCAN": 0.075, "PBEsol": 0.078}, "spin_in_its_sphere_in_HSE06": {"s": 0.008, "p": 0.057}, "isotropic_a_MHz": {"HSE06": -65.2, "DD-PBE0": -65.6, "r²SCAN": -67.9, "PBEsol": -64.5}, "core's_part_of_a_in_HSE06_MHz": 9.01, "axial_b_MHz": {"HSE06": -12.3, "DD-PBE0": -12.4, "r²SCAN": -12.5, "PBEsol": -11.7}, "principal_values_in_HSE06_MHz": [-89.9, -53.3, -52.5], "axis_of_b_in_HSE06": "0.72 0.69 -0.04", "quadrupole_coupling_eQVzz/h_MHz": {"HSE06": -3.18, "DD-PBE0": -3.19, "r²SCAN": -3.01, "PBEsol": -2.92}, "η_in_HSE06": 0.53}, {"nucleus": "¹⁷O", "count": 1, "place_Å": "1.48 -0.46 1.57", "from_the_nearest_atom_with_the_most_spin_Å": 1.67, "neighbours": "1 Si at 1.67 Å and 3 Y at 2.36 to 2.54 Å", "spin_on_each_atom": {"HSE06": 0.065, "DD-PBE0": 0.065, "r²SCAN": 0.065, "PBEsol": 0.067}, "spin_in_its_sphere_in_HSE06": {"s": 0.006, "p": 0.047}, "isotropic_a_MHz": {"HSE06": -52.9, "DD-PBE0": -53.3, "r²SCAN": -55.3, "PBEsol": -52.3}, "core's_part_of_a_in_HSE06_MHz": 7.58, "axial_b_MHz": {"HSE06": -10.4, "DD-PBE0": -10.4, "r²SCAN": -10.6, "PBEsol": -9.98}, "principal_values_in_HSE06_MHz": [-73.7, -42.8, -42.2], "axis_of_b_in_HSE06": "0.70 0.01 0.72", "quadrupole_coupling_eQVzz/h_MHz": {"HSE06": -3.07, "DD-PBE0": -3.08, "r²SCAN": -2.91, "PBEsol": -2.84}, "η_in_HSE06": 0.43}, {"nucleus": "¹⁷O", "count": 1, "place_Å": "-0.40 1.55 1.75", "from_the_nearest_atom_with_the_most_spin_Å": 1.66, "neighbours": "1 Si at 1.66 Å and 3 Y at 2.37 to 2.68 Å", "spin_on_each_atom": {"HSE06": 0.051, "DD-PBE0": 0.051, "r²SCAN": 0.05, "PBEsol": 0.052}, "spin_in_its_sphere_in_HSE06": {"s": 0.005, "p": 0.037}, "isotropic_a_MHz": {"HSE06": -41.6, "DD-PBE0": -41.7, "r²SCAN": -43.6, "PBEsol": -42.3}, "core's_part_of_a_in_HSE06_MHz": 5.91, "axial_b_MHz": {"HSE06": -8.27, "DD-PBE0": -8.3, "r²SCAN": -8.25, "PBEsol": -7.76}, "principal_values_in_HSE06_MHz": [-58.1, -33.5, -33.1], "axis_of_b_in_HSE06": "0.04 0.69 0.72", "quadrupole_coupling_eQVzz/h_MHz": {"HSE06": -3.68, "DD-PBE0": -3.69, "r²SCAN": -3.54, "PBEsol": -3.37}, "η_in_HSE06": 0.41}, {"nucleus": "¹⁷O", "count": 1, "place_Å": "-1.40 -1.34 1.81", "from_the_nearest_atom_with_the_most_spin_Å": 2.9, "neighbours": "3 Y at 2.20 Å", "spin_on_each_atom": {"HSE06": 0.034, "DD-PBE0": 0.034, "r²SCAN": 0.034, "PBEsol": 0.038}, "spin_in_its_sphere_in_HSE06": {"s": 0.002, "p": 0.023}, "isotropic_a_MHz": {"HSE06": -19.9, "DD-PBE0": -20.1, "r²SCAN": -21.9, "PBEsol": -19.0}, "core's_part_of_a_in_HSE06_MHz": 3.59, "axial_b_MHz": {"HSE06": -4.75, "DD-PBE0": -4.79, "r²SCAN": -4.85, "PBEsol": -4.93}, "principal_values_in_HSE06_MHz": [-29.4, -15.2, -15.1], "axis_of_b_in_HSE06": "-0.49 -0.54 0.69", "quadrupole_coupling_eQVzz/h_MHz": {"HSE06": 0.62, "DD-PBE0": 0.64, "r²SCAN": 0.74, "PBEsol": 0.71}, "η_in_HSE06": 0.71}, {"nucleus": "⁸⁹Y", "count": 1, "place_Å": "3.00 3.04 0.13", "from_the_nearest_atom_with_the_most_spin_Å": 3.57, "neighbours": "6 O at 2.22 to 2.34 Å", "spin_on_each_atom": {"HSE06": 0.007, "DD-PBE0": 0.007, "r²SCAN": 0.008, "PBEsol": 0.009}, "spin_in_its_sphere_in_HSE06": {"s": 0.002, "p": 0.004, "d": 0.007, "f": 0.001}, "isotropic_a_MHz": {"HSE06": -7.88, "DD-PBE0": -7.79, "r²SCAN": -8.63, "PBEsol": -9.92}, "axial_b_MHz": {"HSE06": -0.63, "DD-PBE0": -0.63, "r²SCAN": -0.65, "PBEsol": -0.69}, "principal_values_in_HSE06_MHz": [-9.14, -7.27, -7.24], "axis_of_b_in_HSE06": "0.66 0.73 0.18"}], "agreement_between_methods": {"about": "Each is against HSE06. The overlap is 1 − Σ|s − s′|/Σ(|s| + |s′|) over all atoms, and is 1 where their spins are the same. The counts and the mean are over the shells above that have a principal value of 5 MHz or more in HSE06, and the mean is of the changes' sizes, in the principal value whose axis lies nearest to that of HSE06's largest. DD-PBE0 has nearly HSE06's share of exact exchange in this host, so their agreement is little test.", "DD-PBE0": {"overlap_of_the_atoms'_spins": 1.0, "shells_with_the_same_sign_of_a": "8 of 8", "same_strongest_shell": true, "mean_change_in_the_largest_principal_value_percent": 1}, "r²SCAN": {"overlap_of_the_atoms'_spins": 0.99, "shells_with_the_same_sign_of_a": "8 of 8", "same_strongest_shell": true, "mean_change_in_the_largest_principal_value_percent": 6}, "PBEsol": {"overlap_of_the_atoms'_spins": 0.96, "shells_with_the_same_sign_of_a": "7 of 8", "same_strongest_shell": true, "mean_change_in_the_largest_principal_value_percent": 11}}, "host_crystal": {"space_group": "Ia-3", "primitive_cell_Å": ["5.3045 5.3045 5.3045", "5.3045 -5.3045 -5.3045", "-5.3045 5.3045 -5.3045"], "supercell_matrix": [[-1, 1, 0], [0, -1, 1], [1, 2, 1]], "nearest_image_Å": 15}, "run_times": ["a rough start in PBEsol or PBEsol+U, an HSE06 relaxation, and the couplings in HSE06 and then in the three other methods, in VASP (161 atoms): 6,381 s on 32 vCPUs (Intel Xeon)."]}